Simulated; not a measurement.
{"formula": "SrY2S4", "space_group": "Cmcm", "property": "Seebeck coefficient against doping and temperature", "of": {"carriers": "holes"}, "method": {"name": "Boltzmann equation at a constant relaxation time, on r²SCAN's bands with spin–orbit coupling and without rVV10", "program": "The DFT code and BoltzTraP2 26.3.1", "known_error": "In our only tests with gaps over 1 eV in r²SCAN, on three oxides and TiCoSb, whose gaps reach 2.2 eV, it fell short of all 14 measured coefficients, typically by a third. Our checks add no k-points between the lines that a note describes, so a value can occasionally be off by several times what they show, above all where many bands cross near an edge, as in a supercell."}, "notes": ["Each mass is that of one parabolic band with as many holes and the same conductivity or Seebeck coefficient.", "The values without an axis are for grains of all orientations side by side.", "While one sign of carrier conducts, the coefficient depends on how the relaxation time changes with energy, and not on its length. The second set of values has scattering in proportion to the density of states, which in doped crystals missed measurements by more, nearly always falling short, and sometimes had the wrong sign.", "Doping only moves the Fermi level in the static crystal's bands, which is crude at 10²¹ per cm³. Phonon drag and polarons are left out, and whether the crystal can be so doped or so heated isn't calculated.", "The remaining notes are on the crystal's structure and ground state.", "The gap in r²SCAN+rVV10 is typically 20 to 30% too narrow, by our tests."], "caution": "Some of these results are doubtful; see the notes after them.", "structure": {"cell": {"a": 3.956, "b": 12.995, "c": 13.351}, "sites": [["Sr", "4c", 0, 0.1124, 0.25], ["Y", "8f", 0, 0.3657, 0.0692], ["S", "4a", 0, 0, 0], ["S", "4c", 0, 0.4491, 0.25], ["S", "8f", 0, 0.2701, 0.615]], "relaxed_in": "r²SCAN+rVV10", "starting_structure": "a calculated one from the Alexandria database"}, "values": {"net_doping_per_cm3": [1e+18, 1e+19, 1e+20, 1e+21], "seebeck_coefficient_microvolt_per_K": {"300 K": [535, 339, 162, 56], "600 K": [650, 452, 262, 114], "900 K": [724, 526, 331, 163]}, "seebeck_coefficient_with_scattering_by_density_of_states_microvolt_per_K": {"300 K": [469, 274, 100, 5], "600 K": [569, 372, 181, 35], "900 K": [635, 437, 243, 79]}, "seebeck_coefficient_by_axis_microvolt_per_K": {"a": {"300 K": [597, 401, 226, 86], "600 K": [728, 530, 336, 164], "900 K": [792, 594, 397, 211]}, "b": {"300 K": [554, 358, 180, 61], "600 K": [665, 468, 275, 113], "900 K": [728, 530, 335, 157]}, "c": {"300 K": [520, 324, 143, 30], "600 K": [616, 418, 226, 71], "900 K": [679, 480, 286, 115]}}, "conductivity_over_relaxation_time_1e18_per_ohm_m_s": {"300 K": [0.025, 0.25, 2.2, 15], "600 K": [0.018, 0.18, 1.7, 13], "900 K": [0.014, 0.14, 1.4, 11]}, "conductivity_over_relaxation_time_by_axis_1e18_per_ohm_m_s": {"a": {"300 K": [0.0088, 0.088, 0.97, 14], "600 K": [0.012, 0.12, 1.2, 14], "900 K": [0.013, 0.13, 1.3, 13]}, "b": {"300 K": [0.014, 0.14, 1.3, 11], "600 K": [0.012, 0.12, 1.1, 9.2], "900 K": [0.0095, 0.094, 0.93, 7.8]}, "c": {"300 K": [0.053, 0.52, 4.4, 19], "600 K": [0.032, 0.32, 2.9, 16], "900 K": [0.02, 0.2, 1.9, 13]}}, "undoped_seebeck_coefficient_microvolt_per_K": {"900 K": -558}, "undoped_seebeck_coefficient_with_scattering_by_density_of_states_microvolt_per_K": {"900 K": -904}, "undoped_seebeck_coefficient_by_axis_microvolt_per_K": {"a": {"900 K": -790}, "b": {"900 K": -638}, "c": {"900 K": 173}}, "undoped_conductivity_over_relaxation_time_1e18_per_ohm_m_s": {"900 K": 0.00018}, "undoped_conductivity_over_relaxation_time_by_axis_1e18_per_ohm_m_s": {"a": {"900 K": 0.00029}, "b": {"900 K": 0.00014}, "c": {"900 K": 0.00011}}, "undoped_carriers_of_each_sign_per_cm3": {"900 K": 2900000000000000.0}, "fermi_level_below_the_valence_band_top_eV": {"300 K": [-0.1, -0.04, 0.04, 0.18], "600 K": [-0.26, -0.14, -0.02, 0.15], "900 K": [-0.46, -0.28, -0.1, 0.12]}, "conductivity_mass_in_electron_masses": {"300 K": [1.1, 1.1, 1.3, 1.9], "600 K": [1.5, 1.5, 1.6, 2.2], "900 K": [2.0, 2.0, 2.0, 2.5]}, "seebeck_mass_in_electron_masses": {"300 K": [1.4, 1.4, 1.5, 1.9], "600 K": [1.7, 1.7, 1.7, 2.1], "900 K": [2.0, 2.0, 2.0, 2.3]}, "highest_power_factor_over_relaxation_time_1e10_W_per_m_K2_s": {"300 K": null, "600 K": 17, "900 K": 30}, "doping_at_that_power_factor_per_cm3": {"300 K": null, "600 K": 6e+20, "900 K": 1e+21}, "seebeck_coefficient_at_that_power_factor_microvolt_per_K": {"300 K": null, "600 K": 137, "900 K": 163}, "gap_of_these_bands_eV": 1.7}, "ground_state": {"method": "r²SCAN+rVV10", "program": "dft", "energy_above_hull_meV_per_atom": 15, "magnetic_order": "none"}, "notes_on_the_results": {"notes": ["The bands have a gap of 1.70 eV, against a gap of 1.71 eV without spin–orbit coupling.", "The sums count the calculated bands' states within 1.2 eV of the band edges, with BoltzTraP2's limit on the Fermi function's argument (fd._FD_XMAX) set to 60. For the second set, our script finds the mean squared velocity at each energy in bins of 0.005 meV, on up to eight randomly shifted k-meshes.", "BoltzTraP2 interpolated the bands from 371 k-points that symmetry leaves distinct, and misses further points near the edges by about 1 meV. The crystal's lattice planes lie up to 13.4 Å apart, so each k-point near a band edge was put on a line of 12 across the zone, at right angles to those planes. As a check, the sums were repeated with lines of half as many, and with a Fourier series that is smoother from one line to the next, each time with other random shifts. That changes the given tables of Seebeck coefficients and conductivities by 3% or less, with a coefficient's size taken as at least 86 μV/K and at most 500. Any that it changes by over 5%, or doesn't give, is null, as is an axis's coefficient wherever its conductivity is. So is any mass or power factor that rests on one, or itself changes by over 10%, or whose best doping isn't settled.", "The undoped values hang on the gap, and the coefficient above all on the assumption that electrons and holes have the same relaxation time. At 900 K they hold only for a perfect crystal, since a real one's defects can outnumber so few carriers. At 300 and 600 K so few carriers cross the gap that they aren't given.", "The highest power factor is sought among the dopings of 10¹⁷ to 10²¹ per cm³ that give the coefficient the carriers' own sign, and leave the Fermi level within 0.5 eV of the gap. At 900 K it is still rising at one of those limits.", "The remaining notes are on the crystal's structure and ground state.", "The crystal lies 15 meV per atom above another structure of this formula, one from the Materials Project in space group Pnma."]}, "run_times": {"this_property": ["r²SCAN single point, 2 runs (14 atoms): 8 s (24 k-points) and 19 s (180 k-points) on 4 vCPUs (AMD EPYC).", "r²SCAN single point with band energies (14 atoms, 24 k-points, bands at 82 k-points): 12 s on 16 vCPUs (AMD EPYC).", "r²SCAN single point with band energies, 2 runs (14 atoms, 24 k-points): 11 s (bands at 10 k-points) and 14 s (bands at 21 k-points) on 4 vCPUs (AMD EPYC).", "r²SCAN+SOC single point with band energies, 3 runs (14 atoms, 24 k-points): from 20 s (bands at 102 k-points) to 38 s (bands at 52 k-points) on 16 vCPUs, summing to 85 s.", "r²SCAN+SOC single point with band energies (14 atoms, 24 k-points, bands at 223 k-points): 2.5 min on 16 vCPUs (Intel Xeon).", "BoltzTraP2, band interpolation and Boltzmann transport, 3 runs (14 atoms, 12 bands): from 11 s to 14 s (both of those: 371 irreducible k-points) on 4 vCPUs (Intel Xeon), summing to 37 s.", "Together these used 73 vCPU-minutes."]}}